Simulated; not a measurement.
{"formula": "GdCdGa", "space_group": "P-62m", "property": "electric field gradients and quadrupole couplings", "method": {"name": "r²SCAN", "program": "dft", "known_error": "In our tests on 74 crystals, none a known magnet or with a U, 83 quadrupole couplings lay typically 10% from the measured ones, but small ones can be far off, and in four salts with nearly degenerate d orbitals Fe's Mössbauer splittings were mostly 1.6 to 3 times too large."}, "notes": ["The gradients are for atoms at rest. Vzz is the tensor's principal value of largest size. A coupling is the size of eQVzz/h, for the isotope's tabulated quadrupole moment Q (Stone, IAEA, INDC(NDS)-0833, 2021). A site's number counts its element's sites in the structure's order.", "Spin–orbit coupling is left out, which can move the gradients at and beside Gd. In our tests it moved some heavy elements' by next to nothing, and Bi's in Bi₂Se₃ by over half.", "The gradient at Gd is less sure than the known error says: in our tests on three metals, Gd's was 0.4 to 1.6 times the measured one.", "The remaining notes are on the crystal's structure and ground state.", "r²SCAN can choose the wrong magnetic order in a metal."], "caution": "Some of these results are doubtful; see the notes after them.", "values": {"sites": {"Gd": {"Vzz_1e21_V_per_m2": -11.5, "asymmetry": 0.78, "isotope": "155Gd", "quadrupole_coupling_size_MHz": 353, "highest_NQR_line_MHz": 194}, "Cd": {"Vzz_1e21_V_per_m2": -3.39, "asymmetry": 0.75}, "Ga1": {"Vzz_1e21_V_per_m2": 1.45, "asymmetry": 0.33, "Vzz_axis": "along c", "isotope": "69Ga", "quadrupole_coupling_size_MHz": 5.99, "highest_NQR_line_MHz": 3.05}, "Ga2": {"Vzz_1e21_V_per_m2": -6.75, "asymmetry": 0.02, "Vzz_axis": "along c", "isotope": "69Ga", "quadrupole_coupling_size_MHz": 27.9, "highest_NQR_line_MHz": 14.0}}}, "structure": {"cell": {"a": 7.276, "c": 4.411}, "sites": [["Gd", "3f", 0.4223, 0, 0], ["Cd", "3g", 0.7519, 0, 0.5], ["Ga", "1a", 0, 0, 0], ["Ga", "2d", "1/3", "2/3", 0.5]], "relaxed_in": "r²SCAN", "starting_structure": "a calculated one from the Open Quantum Materials Database"}, "ground_state": {"method": "r²SCAN", "program": "dft", "energy_above_hull_meV_per_atom": 0, "magnetic_order": "antiferromagnetic", "kind_of_order_is_decided_in_this_method": false}, "notes_on_the_results": {"notes": ["By Löwdin's projections, Ga1's p orbital along the axis of Vzz holds 1.12 electrons, and the two across it 1.04 each on average; Ga2's p orbital along the axis of Vzz holds 1.00 electrons, and the two across it 0.97 each on average. These counts move charge from anions to cations, so they compare only between sites with like neighbours, and to about 0.03 electron. In our tests an imbalance of under 0.2 electron followed the gradient poorly.", "At Gd and Cd, a coarser mesh of k-points may change the gradient by up to a quarter, or by 0.04 × 10²¹ V/m² where it is small.", "The gradients are those of the magnetic state, whose order, uneven filling of the orbitals or slight distortion can give a site a gradient or an asymmetry that the structure's symmetry forbids. Where it makes a site's atoms differ, the largest is given. Vzz runs from −11.5 to −11.1 at Gd. An NQR line leaves out the hyperfine field of that order, which would split it.", "The remaining notes are on the crystal's structure and ground state.", "Learned potentials relaxed some other structures of this formula and put them higher, and DFT didn't calculate them, so one may still be lower.", "The magnetic order is undecided, since the lowest states are too close to rank with confidence."]}, "run_times": {"this_property": ["r²SCAN single point with electric field gradients, 2 runs (18 atoms, spin-polarised): 81 s (240 k-points) and 2.4 min (480 k-points) on 16 vCPUs (AMD EPYC).", "r²SCAN single point (18 atoms, 264 k-points, spin-polarised): 2.6 min on 16 vCPUs (AMD EPYC).", "Together these used 1.7 vCPU-hours."]}}